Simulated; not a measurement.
{"property": "hyperfine couplings of a paramagnetic defect, as ESR and ENDOR would see them", "host": "wurtzite AlN", "formula": "AlN", "defect": "a vacancy of Al next to a vacancy of N", "symbol": "v_Al–v_N", "charge": 3, "spin_S": "3/2", "method": "Every coupling is calculated by DFT, and not measured, in the plane-wave PAW program VASP 6.6.1 (a patched build), with the tensors as in Szász, Hornos, Marsman and Gali (Phys. Rev. B 88, 075202). Each is under its method's name: the screened hybrid HSE06; DD-PBE0, an unscreened hybrid with a share of 1/ε∞ = 0.236 of exact exchange (with ε∞ from r²SCAN in our DFT code); the meta-GGA r²SCAN; or the GGA PBEsol. With less exact exchange a trapped carrier tends to spread further. The cell has 160 sites, on r²SCAN's lattice from our DFT code, with the Γ point alone, a cutoff of 400 eV and the PAW files Al_GW and N. The starting structure and the spin came from an earlier search over sites, shapes and spins, in r²SCAN and HSE06 in our DFT code. HSE06 relaxed it at that spin, aiming at forces under 0.05 eV/Å. Each method was then made self-consistent at that one structure and spin, from HSE06's orbitals. To show the one k-point's error, which is probably smaller in the hybrids, PBEsol was also run on a 2×2×2 Monkhorst–Pack mesh. The contact term includes VASP's perturbative term for the core's polarisation at N, which VASP finds with a GGA's potential in every method. It leaves out the frozen core's polarisation at Al. No zero-field splitting is given, since this method can't give one for spins on heavier atoms or on separate anions. The calculation is scalar-relativistic, with no spin–orbit coupling, and so has no g shift and no orbital term. It has no vibrations either. Nuclear spins, moments and abundances are from EasySpin's table, after Stone (IAEA INDC(NDS)-0658 and 0650).", "lab_check": "For nuclei other than transition-metal guests' own, the method passed its check against 73 measured couplings of 45 centres: HSE06's median error in a coupling's size was 7%, with 65 within 30%. DD-PBE0's was 7%, r²SCAN's 10% and PBEsol's 19%. HSE06's median error in 16 measured quadrupole couplings' sizes was 8%, and 58 of 71 centres had the point group of their source's model. Signs weren't checked, and many of the measured values were read from abstracts or from others' tables. Another 8 measured centres have no finished calculation.", "known_error": "In tests in HSE06 on a few centres, the largest coupling of the atom with the most spin changed by up to 7% in a cell twice as large (5 centres, in SiC, AlN, Si₃N₄ and HfO₂), by up to 3% with a higher cutoff and finer grids (9 centres), and by under 1% when relaxed further (10). In the first two of those tests, weaker couplings changed by up to 11% and 6%. All of those were at the Γ point. For five more centres in smaller cells of InGaZnO₄, In₂O₃ and ZnO, three of them at a mean-value point, the higher cutoff and finer grids changed none by over 4%. In narrower gaps the spin reaches further, and the errors are larger: for Se⁺ in Si, in PBEsol, 512 sites on a mesh changed the nearest Si's coupling by about 20%, and a weaker one by over a factor of two. Each PAW file was tested on a few small radicals or free ions, against all-electron X2C in PySCF in the same functional, with the coupling's operator by our own code. Each isotope below has VASP's error in a for the worst test with s-like spin, and for the worst with pure p or d spin, whose a comes from polarisation alone, where there was such a test. Those errors are percentages of the all-electron HSE06 value, and a positive one lies on the side away from zero. With p or d spin, much of r²SCAN's and PBEsol's difference from HSE06 in a is this error in the core's treatment, so b and the atoms' spins compare the functionals more fairly. The field gradients weren't tested in that way. Quadrupole couplings of B, Zn, Ga, Ge and In may be somewhat off. Searching 61 defects again, with three times the random moves, found a lower state at 7 of their 183 stable charges (4%).", "definitions": "Couplings are for H = S·A·I, with the state's whole spin S, and include the sign of the isotope's magnetic moment. The isotropic part a is the contact term. The axial part b is half of the dipolar principal value of largest size, so an axial tensor has a + 2b along its axis and a − b across it. At g = 2, 28.0 MHz splits a line by 1 mT. Vzz is the electric field gradient's principal value of largest size, and η is |Vxx − Vyy|/|Vzz|. In the methods other than HSE06, b and Vzz are from the principal values whose axes lie nearest to HSE06's. An atom's spin is the net spin, in electrons, of all the space that is nearer to it than to any other atom, so a vacancy's is shared among its neighbours. The parts by angular momentum are those within its PAW sphere, which misses much of a diffuse orbital and can take in some of a neighbour's. Places are in Å from the defect's middle. They and the axes are in the Cartesian frame of the primitive cell below. A small v is a vacancy.", "notes": ["The search's lowest state has opposed spins, whose couplings one determinant can't give, so the state with those spins parallel is given by our choice.", "Another state, with Sz = 1/2, was relaxed too, and in HSE06 lies 0.05 eV below this one, which is too close to tell which is the ground state. That one has opposed spins, and so is a mixture of spin states, whose own energies usually lie further apart.", "The quadrupole coupling of Al may be somewhat too small, through its PAW file."], "structure_in_HSE06": {"in_words": "A 4-fold site of N is empty. A 4-fold site of Al is empty. The two empty sites are 1.89 Å apart. Of the host's other atoms, these have drawn together: Al–N from 3.08 to 2.22 Å.", "atoms_as_element_x_y_z_spin": ["N -2.52 -0.57 -0.38 0.87", "N -0.77 2.48 -0.38 0.87", "N -0.77 0.45 2.44 0.84", "Al 2.67 0.65 0.42 0.00", "Al 0.77 -2.64 0.42 0.00", "Al 0.78 -0.45 -2.90 0.00"]}, "spin_on_all_atoms_by_element": {"HSE06": {"Al": 0.04, "N": 2.96}, "DD-PBE0": {"Al": 0.04, "N": 2.96}, "r²SCAN": {"Al": 0.02, "N": 2.98}, "PBEsol": {"Al": 0.08, "N": 2.92}, "PBEsol on the mesh": {"Al": 0.08, "N": 2.92}}, "isotopes": {"¹⁴N": {"I": "1", "γ/2π_MHz/T": 3.078, "Q_barn": 0.02044, "natural_abundance_percent": 99.632, "tests_on_radicals": {"with s-like spin": {"all_electron_a_in_HSE06_MHz": 127, "VASP's_error_percent": {"HSE06": 2, "r²SCAN": 13, "PBEsol": 5}}, "with pure p spin": {"all_electron_a_in_HSE06_MHz": 26.2, "VASP's_error_percent": {"HSE06": 6, "r²SCAN": 67, "PBEsol": 22}}, "VASP's_error_in_b_in_HSE06_percent": 3}}, "²⁷Al": {"I": "5/2", "γ/2π_MHz/T": 11.103, "Q_barn": 0.1466, "natural_abundance_percent": 100.0, "tests_on_radicals": {"with s-like spin": {"all_electron_a_in_HSE06_MHz": 640, "VASP's_error_percent": {"HSE06": -1, "r²SCAN": -5, "PBEsol": 0}}, "with pure p spin": {"all_electron_a_in_HSE06_MHz": -118, "VASP's_error_percent": {"HSE06": 4, "r²SCAN": 11, "PBEsol": -4}}, "VASP's_error_in_b_in_HSE06_percent": 0}}}, "about_the_shells": "No symmetry was imposed on the runs. The approximate point group has those of the crystal's operations that keep the nearby atoms within 0.07 Å (0.2 Å in a flexible network, if its bonds match), and the main spins and their couplings within 15%, in HSE06 or on a mesh if one was run. Spins and tensors are averaged over it, since the supercell and its k-point often have less symmetry than the defect. Where they split like nuclei by more than that, the group found is too low. A shell is the nuclei of one element that lie about as far from the defect's middle and whose principal values match within about 5% of the largest, by symmetry or by chance. Its values are their mean, and its place, neighbours and axis are those of one of them. Only the defect's own atoms, those with the most spin and the most strongly coupled are given, and none that lies nearly as close to the defect's image in the next cell. The values are for one frozen structure, whose spin can be gathered on fewer atoms than ESR finds. A real centre that hops or tunnels between like distortions shows their average, and one on another of the host's sites may differ.", "approximate_point_group": "Cs", "shells": [{"nucleus": "¹⁴N", "count": 3, "role": "the one with the most spin in HSE06", "place_Å": "-2.52 -0.57 -0.38", "neighbours": "3 Al at 1.88 to 1.90 Å", "spin_on_each_atom": {"HSE06": 0.857, "DD-PBE0": 0.855, "r²SCAN": 0.834, "PBEsol": 0.758, "PBEsol on the mesh": 0.756}, "spin_in_its_sphere_in_HSE06": {"s": 0.02, "p": 0.523}, "isotropic_a_MHz": {"HSE06": 8.6, "DD-PBE0": 8.44, "r²SCAN": 16.4, "PBEsol": 6.5, "PBEsol on the mesh": 6.56}, "core's_part_of_a_in_HSE06_MHz": -12.5, "axial_b_MHz": {"HSE06": 12.6, "DD-PBE0": 12.6, "r²SCAN": 12.4, "PBEsol": 11.0, "PBEsol on the mesh": 11.0}, "principal_values_in_HSE06_MHz": [33.8, -4.04, -3.94], "axis_of_b_in_HSE06": "0.81 0.47 0.34", "quadrupole_coupling_eQVzz/h_MHz": {"HSE06": 5.8, "DD-PBE0": 5.8, "r²SCAN": 5.66, "PBEsol": 5.07, "PBEsol on the mesh": 5.04}, "η_in_HSE06": 0.02}, {"nucleus": "²⁷Al", "count": 1, "place_Å": "0.82 -0.47 2.82", "from_the_nearest_atom_with_the_most_spin_Å": 1.88, "neighbours": "4 N at 1.87 to 1.88 Å", "spin_on_each_atom": {"HSE06": 0.001, "DD-PBE0": 0.001, "r²SCAN": -0.001, "PBEsol": 0.003, "PBEsol on the mesh": 0.003}, "spin_in_its_sphere_in_HSE06": {"s": -0.003, "p": -0.006, "d": 0.005}, "isotropic_a_MHz": {"HSE06": -10.4, "DD-PBE0": -10.4, "r²SCAN": -10.7, "PBEsol": -8.76, "PBEsol on the mesh": -8.81}, "axial_b_MHz": {"HSE06": 0.43, "DD-PBE0": 0.43, "r²SCAN": 0.34, "PBEsol": 0.38, "PBEsol on the mesh": 0.38}, "principal_values_in_HSE06_MHz": [-10.9, -10.8, -9.56], "axis_of_b_in_HSE06": "0.86 -0.50 0.11", "quadrupole_coupling_eQVzz/h_MHz": {"HSE06": -2.38, "DD-PBE0": -2.38, "r²SCAN": -2.21, "PBEsol": -2.24, "PBEsol on the mesh": -2.15}, "η_in_HSE06": 0.24}, {"nucleus": "²⁷Al", "count": 2, "place_Å": "0.82 3.18 0.32", "from_the_nearest_atom_with_the_most_spin_Å": 1.88, "neighbours": "4 N at 1.87 to 1.88 Å", "spin_on_each_atom": {"HSE06": 0.002, "DD-PBE0": 0.002, "r²SCAN": -0.001, "PBEsol": 0.003, "PBEsol on the mesh": 0.003}, "spin_in_its_sphere_in_HSE06": {"s": -0.003, "p": -0.005, "d": 0.005}, "isotropic_a_MHz": {"HSE06": -9.68, "DD-PBE0": -9.62, "r²SCAN": -10.0, "PBEsol": -8.61, "PBEsol on the mesh": -8.64}, "axial_b_MHz": {"HSE06": 0.47, "DD-PBE0": 0.47, "r²SCAN": 0.38, "PBEsol": 0.41, "PBEsol on the mesh": 0.42}, "principal_values_in_HSE06_MHz": [-10.3, -10.0, -8.74], "axis_of_b_in_HSE06": "0.90 0.22 0.37", "quadrupole_coupling_eQVzz/h_MHz": {"HSE06": -2.39, "DD-PBE0": -2.39, "r²SCAN": -2.25, "PBEsol": -2.27, "PBEsol on the mesh": -2.21}, "η_in_HSE06": 0.43}, {"nucleus": "²⁷Al", "count": 2, "place_Å": "-0.78 2.31 2.81", "from_the_nearest_atom_with_the_most_spin_Å": 1.89, "neighbours": "4 N at 1.87 to 1.89 Å", "spin_on_each_atom": {"HSE06": -0.001, "DD-PBE0": 0.0, "r²SCAN": -0.003, "PBEsol": 0.002, "PBEsol on the mesh": 0.001}, "spin_in_its_sphere_in_HSE06": {"s": -0.003, "p": -0.006, "d": 0.004}, "isotropic_a_MHz": {"HSE06": -9.66, "DD-PBE0": -9.6, "r²SCAN": -9.76, "PBEsol": -8.14, "PBEsol on the mesh": -8.1}, "axial_b_MHz": {"HSE06": 0.3, "DD-PBE0": 0.3, "r²SCAN": 0.23, "PBEsol": 0.27, "PBEsol on the mesh": 0.27}, "principal_values_in_HSE06_MHz": [-10.1, -9.8, -9.06], "axis_of_b_in_HSE06": "0.04 0.99 0.17", "quadrupole_coupling_eQVzz/h_MHz": {"HSE06": 4.16, "DD-PBE0": 4.16, "r²SCAN": 3.91, "PBEsol": 3.89, "PBEsol on the mesh": 3.87}, "η_in_HSE06": 0.32}, {"nucleus": "²⁷Al", "count": 2, "place_Å": "-2.38 3.17 0.32", "from_the_nearest_atom_with_the_most_spin_Å": 1.89, "neighbours": "4 N at 1.87 to 1.89 Å", "spin_on_each_atom": {"HSE06": 0.001, "DD-PBE0": 0.001, "r²SCAN": -0.002, "PBEsol": 0.002, "PBEsol on the mesh": 0.002}, "spin_in_its_sphere_in_HSE06": {"s": -0.003, "p": -0.005, "d": 0.004}, "isotropic_a_MHz": {"HSE06": -9.28, "DD-PBE0": -9.23, "r²SCAN": -9.62, "PBEsol": -8.27, "PBEsol on the mesh": -8.43}, "axial_b_MHz": {"HSE06": 0.34, "DD-PBE0": 0.34, "r²SCAN": 0.26, "PBEsol": 0.3, "PBEsol on the mesh": 0.32}, "principal_values_in_HSE06_MHz": [-9.68, -9.56, -8.59], "axis_of_b_in_HSE06": "0.88 -0.29 -0.38", "quadrupole_coupling_eQVzz/h_MHz": {"HSE06": 3.24, "DD-PBE0": 3.24, "r²SCAN": 2.98, "PBEsol": 2.96, "PBEsol on the mesh": 2.95}, "η_in_HSE06": 0.82}, {"nucleus": "²⁷Al", "count": 2, "place_Å": "-2.34 -0.45 -2.27", "from_the_nearest_atom_with_the_most_spin_Å": 1.9, "neighbours": "4 N at 1.87 to 1.90 Å", "spin_on_each_atom": {"HSE06": 0.003, "DD-PBE0": 0.003, "r²SCAN": 0.0, "PBEsol": 0.004, "PBEsol on the mesh": 0.004}, "spin_in_its_sphere_in_HSE06": {"s": -0.003, "p": -0.004, "d": 0.004}, "isotropic_a_MHz": {"HSE06": -8.79, "DD-PBE0": -8.75, "r²SCAN": -9.3, "PBEsol": -8.01, "PBEsol on the mesh": -7.99}, "axial_b_MHz": {"HSE06": 0.52, "DD-PBE0": 0.52, "r²SCAN": 0.45, "PBEsol": 0.49, "PBEsol on the mesh": 0.48}, "principal_values_in_HSE06_MHz": [-9.45, -9.18, -7.76], "axis_of_b_in_HSE06": "-0.36 -0.21 0.91", "quadrupole_coupling_eQVzz/h_MHz": {"HSE06": 4.18, "DD-PBE0": 4.17, "r²SCAN": 3.88, "PBEsol": 3.67, "PBEsol on the mesh": 3.6}, "η_in_HSE06": 0.29}, {"nucleus": "¹⁴N", "count": 2, "place_Å": "-0.78 2.25 4.70", "from_the_nearest_atom_with_the_most_spin_Å": 2.88, "neighbours": "4 Al at 1.89 Å", "spin_on_each_atom": {"HSE06": 0.044, "DD-PBE0": 0.044, "r²SCAN": 0.051, "PBEsol": 0.064, "PBEsol on the mesh": 0.063}, "spin_in_its_sphere_in_HSE06": {"s": 0.002, "p": 0.033}, "isotropic_a_MHz": {"HSE06": 1.26, "DD-PBE0": 1.24, "r²SCAN": 1.59, "PBEsol": 0.89, "PBEsol on the mesh": 0.82}, "core's_part_of_a_in_HSE06_MHz": -0.8, "axial_b_MHz": {"HSE06": 0.87, "DD-PBE0": 0.88, "r²SCAN": 0.99, "PBEsol": 1.14, "PBEsol on the mesh": 1.13}, "principal_values_in_HSE06_MHz": [3.0, 0.41, 0.38], "axis_of_b_in_HSE06": "0.00 0.60 0.80", "quadrupole_coupling_eQVzz/h_MHz": {"HSE06": 0.21, "DD-PBE0": 0.21, "r²SCAN": 0.26, "PBEsol": 0.38, "PBEsol on the mesh": 0.34}, "η_in_HSE06": 0.51}, {"nucleus": "²⁷Al", "count": 1, "place_Å": "-0.77 0.46 5.28", "from_the_nearest_atom_with_the_most_spin_Å": 2.84, "neighbours": "4 N at 1.89 to 1.90 Å", "spin_on_each_atom": {"HSE06": -0.003, "DD-PBE0": -0.003, "r²SCAN": -0.003, "PBEsol": -0.001, "PBEsol on the mesh": -0.001}, "spin_in_its_sphere_in_HSE06": {"s": 0.001, "p": -0.002, "d": -0.001}, "isotropic_a_MHz": {"HSE06": 2.43, "DD-PBE0": 2.51, "r²SCAN": 2.77, "PBEsol": 3.62, "PBEsol on the mesh": 3.88}, "axial_b_MHz": {"HSE06": 0.19, "DD-PBE0": 0.19, "r²SCAN": 0.18, "PBEsol": 0.22, "PBEsol on the mesh": 0.22}, "principal_values_in_HSE06_MHz": [2.81, 2.25, 2.24], "axis_of_b_in_HSE06": "0.06 -0.03 1.00", "quadrupole_coupling_eQVzz/h_MHz": {"HSE06": 1.0, "DD-PBE0": 1.0, "r²SCAN": 1.05, "PBEsol": 1.1, "PBEsol on the mesh": 1.07}, "η_in_HSE06": 0.78}], "agreement_between_methods": {"about": "Each is against HSE06. The overlap is 1 − Σ|s − s′|/Σ(|s| + |s′|) over all atoms, and is 1 where their spins are the same. The counts and the mean are over the shells above that have a principal value of 5 MHz or more in HSE06, and the mean is of the changes' sizes, in the principal value whose axis lies nearest to that of HSE06's largest. DD-PBE0 has nearly HSE06's share of exact exchange in this host, so their agreement is little test.", "DD-PBE0": {"overlap_of_the_atoms'_spins": 1.0, "shells_with_the_same_sign_of_a": "6 of 6", "same_strongest_shell": true, "mean_change_in_the_largest_principal_value_percent": 1}, "r²SCAN": {"overlap_of_the_atoms'_spins": 0.97, "shells_with_the_same_sign_of_a": "6 of 6", "same_strongest_shell": true, "mean_change_in_the_largest_principal_value_percent": 6}, "PBEsol": {"overlap_of_the_atoms'_spins": 0.9, "shells_with_the_same_sign_of_a": "6 of 6", "same_strongest_shell": true, "mean_change_in_the_largest_principal_value_percent": 13}}, "host_crystal": {"space_group": "P6_3mc", "primitive_cell_Å": ["3.1071 0.0000 0.0000", "-1.5536 2.6908 0.0000", "0.0000 0.0000 4.9789"], "supercell_matrix": [[-4, 0, 0], [1, -2, 2], [2, 5, 0]], "nearest_image_Å": 12.4}, "run_times": ["a rough start in PBEsol or PBEsol+U, an HSE06 relaxation, and the couplings in HSE06 and then in the three other methods, and in PBEsol on a mesh, in VASP (158 atoms): 2,140 s on 16 vCPUs (Intel Xeon).", "a rough start in PBEsol or PBEsol+U and an HSE06 relaxation of the other state, in VASP (158 atoms): 1,019 s on 16 vCPUs (AMD EPYC)."]}